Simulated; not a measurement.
{"material": "amorphous SiO₂/largely crystalline HfO₂ with an oxide layer of 75% Pm and 25% Mg", "family": "dipole layers between amorphous silica and largely crystalline hafnia", "design": {"dopant": "Pm", "codopant": "Mg", "share": 25}, "added_cations_1e14_per_cm2": {"Mg": 1.81, "Pm": 5.44}, "method": "Learned potentials made this structure. NEP89 quenched the two films, and PET-MAD relaxed them, and then, with every mass set to 25 u, melted the middle of the stack at 5000 K, held it at 3200 K for 4.5 ps, cooled it to 1400 K in 9 ps and then to 100 K, and relaxed it. r²SCAN in our DFT code at 500 eV (PAW, Γ point, dipole correction) then relaxed it for up to 12 steps, towards 0.12 eV/Å. Atoms tagged 0 stayed where the potentials put them, and those tagged 2 moved as one body. The undoped stacks' and crystalline oxides' values were calculated beforehand in our DFT code, with the same PAW files. A threshold shift is the vacuum step of a blank, which is the same stack with a layer of HfO₂, less this stack's. The learned potential is poor for open 4f shells, so it melted La in place of Pm, and only the DFT relaxation tells the two apart. There Pm is trivalent, with its 4f electrons held in the core, so their levels are left out of the gap.", "check_against_measurements": "This method missed its check: for six elements, differences between mean shifts were 0.32 V off, where 0.25 was allowed and predicting no change gives 0.44. That supports a large change's direction, and not its size. The other quantities are unchecked. No measured shift was compared for Pm.", "limits": "There is no silicon channel, gate metal or fixed charge, and the layer was put at the interface by hand. The potentials have no explicit long-range electrostatics. PET-MAD's energies favour large dipoles more than r²SCAN's do, so it probably exaggerates differences between layers. The slab's free faces can set its gap. The melt's height is fixed by an assumed volume for each oxide, which the added thickness mostly repeats.", "note": "This is one small glass. Its step scatters from glass to glass by 0.6 to 1.2 V, depending on the layer, so only the mean of many is a prediction. A state's shares are as our DFT code divides it among the atoms, and another division would give other shares.", "caution": "Some of these results are doubtful; see the notes after them.", "zero_of_the_shifts": "The blank only adds HfO₂ to HfO₂, which should shift nothing, yet its vacuum step lies 0.26 ± 0.05 V from that of the stack with no layer, for an unknown cause. So the zero of these shifts is unsure by about that much, and those from the blank were mostly more negative than the measured ones.", "threshold_shift_of_all_cells_V": {"mean": -0.619, "standard_error": 0.078, "cells": 128, "mean_from_the_stack_with_no_layer": -0.355}, "r2SCAN": {"vacuum_step_hafnia_less_silica_eV": -1.573, "slab_gap_eV": 3.932, "highest_filled_state_shares": {"Si": 0.04, "O": 0.94, "Hf": 0.0, "Mg": 0.02, "Pm": 0.0}, "lowest_empty_state_shares": {"Si": 0.0, "O": 0.42, "Hf": 0.52, "Mg": 0.0, "Pm": 0.06}, "threshold_shift_V": -0.205, "largest_force_left_eV_per_angstrom": 0.134, "dopants": {"Mg": {"effective_coordination_number": 3.87, "oxygen_bond_angstrom": 1.913, "share_of_its_oxygens_on_Si": 0.71, "share_of_its_oxygens_on_Hf": 0.14}, "Pm": {"effective_coordination_number": 5.5, "oxygen_bond_angstrom": 2.385, "share_of_its_oxygens_on_Si": 0.43, "share_of_its_oxygens_on_Hf": 0.75}}, "Si_O_Si_bridges": 38, "oxygens_on_one_Si": 20, "O_O_bonds": 0}, "structure_from_the_learned_potentials": {"cell_angstrom": [10.5, 10.5, 29.0], "elements": "Si O O Si O O O O O O O O O O Si O O O O Si O Si O Si O O O Si O O Si O Si Si O O O O O Si O O Si Si Si Si Si O O O O O O Si Si O O O Si Si Si Si O O O O O O Si Si O O O O O Hf O O Hf Hf O O O Hf Hf O Hf O Hf O O Hf O O O O O O O O O O Hf Hf O Hf O Hf Hf Hf O O Hf O O O O O O O O Hf O O O O O O Hf O O Hf O Hf Hf O Hf O Hf Hf Hf O O O Mg Pm O Pm O O Pm O O O O Pm Mg O Pm O O Pm O", "tags": "0110000011001011011111110101001001100110111010111110011011000011000001101222211212122212221112222212212111211111211122111211212112221111222121221111111111111111111", "positions_angstrom": [[5.218, 5.362, 8.023], [3.234, 4.456, 15.567], [0.258, 3.178, 10.197], [4.324, 3.213, 6.134], [1.137, 1.319, 5.95], [6.629, 0.207, 6.152], [0.399, 10.289, 8.104], [4.559, 6.758, 7.464], [2.851, 3.003, 10.247], [8.69, 10.022, 15.028], [2.836, 3.386, 5.492], [2.194, 7.564, 6.68], [0.979, 8.044, 9.784], [7.838, 1.337, 8.27], [1.674, 3.549, 9.373], [1.406, 6.483, 11.745], [4.456, 1.588, 6.263], [9.873, 6.036, 10.156], [3.668, 7.589, 11.061], [7.707, 9.374, 13.91], [5.52, 5.584, 9.614], [4.194, 8.845, 10.098], [4.08, 10.217, 10.835], [8.728, 0.764, 16.116], [0.028, 6.51, 5.531], [8.535, 9.566, 12.456], [10.154, 7.907, 7.685], [0.926, 6.425, 10.133], [5.563, 3.87, 5.258], [4.366, 4.037, 7.556], [10.15, 2.506, 11.551], [4.326, 9.26, 6.311], [7.028, 4.199, 5.96], [8.779, 5.489, 9.026], [7.569, 3.92, 14.761], [3.38, 8.829, 8.676], [7.637, 2.713, 6.168], [5.724, 8.291, 9.796], [4.291, 2.034, 12.626], [1.472, 2.885, 6.228], [3.383, 6.282, 13.48], [7.755, 6.801, 9.005], [6.534, 6.932, 10.05], [0.607, 7.782, 6.362], [1.82, 4.817, 16.324], [0.201, 0.11, 6.483], [8.656, 10.323, 10.991], [6.999, 6.726, 11.573], [0.638, 2.727, 12.868], [5.721, 2.213, 9.885], [2.78, 0.183, 14.778], [1.792, 2.91, 7.82], [9.182, 0.542, 6.171], [2.792, 7.22, 12.329], [6.465, 0.976, 9.193], [9.522, 5.233, 7.581], [7.176, 0.267, 10.524], [9.176, 9.232, 9.925], [10.381, 8.952, 8.917], [7.81, 1.194, 6.668], [5.103, 0.162, 6.704], [3.623, 8.076, 7.25], [1.71, 5.253, 9.326], [9.801, 0.944, 11.145], [5.194, 0.178, 8.312], [0.514, 9.245, 5.647], [6.644, 5.122, 7.255], [0.252, 3.848, 5.755], [9.777, 5.136, 5.994], [2.388, 9.137, 14.623], [8.788, 2.972, 12.359], [8.309, 4.967, 5.272], [10.168, 1.855, 19.452], [5.456, 8.407, 21.917], [5.457, 5.688, 21.733], [1.96, 6.942, 23.315], [1.958, 5.689, 21.733], [5.917, 6.265, 14.618], [7.177, 5.604, 13.232], [5.454, 1.687, 23.306], [1.949, 9.667, 17.802], [3.704, 0.394, 23.671], [3.721, 9.44, 20.103], [7.205, 9.524, 22.203], [0.206, 4.28, 22.221], [1.954, 3.162, 21.924], [4.108, 6.318, 15.366], [7.203, 2.834, 23.74], [8.953, 1.687, 23.309], [8.956, 3.165, 21.928], [9.609, 1.912, 15.377], [1.9, 5.232, 19.558], [8.224, 3.901, 17.573], [7.205, 8.088, 23.737], [1.95, 0.438, 21.72], [8.96, 5.693, 21.739], [8.953, 0.44, 21.72], [1.958, 8.409, 21.917], [3.639, 8.337, 15.326], [0.204, 2.833, 23.742], [5.454, 0.436, 21.719], [5.433, 0.076, 18.429], [3.706, 4.277, 22.213], [2.166, 0.049, 19.572], [0.02, 4.588, 20.057], [5.333, 1.578, 19.65], [3.708, 8.09, 23.736], [5.514, 5.245, 19.189], [9.632, 3.552, 14.231], [6.475, 3.334, 16.561], [7.246, 4.45, 20.148], [3.745, 4.506, 20.075], [5.457, 6.94, 23.316], [4.413, 6.916, 19.064], [5.084, 2.357, 15.319], [3.338, 1.604, 19.503], [7.203, 0.392, 23.676], [3.709, 5.645, 23.688], [8.063, 4.22, 9.608], [7.391, 9.331, 20.039], [1.735, 4.274, 17.819], [3.707, 9.525, 22.199], [5.536, 3.128, 18.394], [7.957, 7.78, 14.153], [7.207, 5.646, 23.693], [5.625, 5.301, 17.024], [8.957, 8.411, 21.925], [0.115, 9.582, 20.061], [8.822, 3.35, 19.37], [5.456, 3.161, 21.922], [0.214, 5.646, 23.696], [1.953, 1.687, 23.308], [7.008, 6.862, 18.97], [5.595, 8.532, 19.092], [8.972, 0.284, 19.496], [7.216, 1.364, 16.288], [0.208, 9.527, 22.201], [0.201, 0.392, 23.676], [8.959, 6.944, 23.321], [1.008, 8.02, 17.275], [7.206, 4.279, 22.218], [7.521, 1.747, 19.672], [3.704, 2.834, 23.737], [0.211, 8.09, 23.735], [3.984, 1.604, 10.735], [6.397, 2.069, 13.27], [2.059, 6.454, 16.399], [5.027, 10.43, 16.087], [6.288, 10.08, 13.976], [6.233, 4.174, 12.324], [10.193, 7.579, 13.312], [5.92, 8.441, 17.076], [1.199, 6.988, 19.035], [2.169, 8.571, 13.061], [9.578, 7.566, 17.466], [9.226, 7.135, 19.788], [6.41, 3.925, 10.419], [9.255, 5.552, 13.531], [2.808, 2.485, 14.082], [0.66, 4.344, 15.316], [9.173, 0.098, 17.509], [7.459, 6.866, 16.574], [0.936, 8.626, 15.218]]}, "structure_after_r2SCAN": {"cell_angstrom": [10.5, 10.5, 29.0], "elements": "Si O O Si O O O O O O O O O O Si O O O O Si O Si O Si O O O Si O O Si O Si Si O O O O O Si O O Si Si Si Si Si O O O O O O Si Si O O O Si Si Si Si O O O O O O Si Si O O O O O Hf O O Hf Hf O O O Hf Hf O Hf O Hf O O Hf O O O O O O O O O O Hf Hf O Hf O Hf Hf Hf O O Hf O O O O O O O O Hf O O O O O O Hf O O Hf O Hf Hf O Hf O Hf Hf Hf O O O Mg Pm O Pm O O Pm O O O O Pm Mg O Pm O O Pm O", "tags": "0110000011001011011111110101001001100110111010111110011011000011000001101222211212122212221112222212212111211111211122111211212112221111222121221111111111111111111", "positions_angstrom": [[5.218, 5.362, 8.023], [3.245, 4.571, 15.292], [0.212, 3.134, 10.131], [4.324, 3.213, 6.134], [1.137, 1.319, 5.95], [6.629, 0.207, 6.152], [0.399, 10.289, 8.104], [4.559, 6.758, 7.464], [2.813, 3.046, 10.244], [8.751, 10.65, 14.4], [2.836, 3.386, 5.492], [2.194, 7.564, 6.68], [0.924, 8.051, 9.831], [7.838, 1.337, 8.27], [1.637, 3.559, 9.352], [1.355, 6.422, 11.724], [4.456, 1.588, 6.263], [9.82, 6.038, 10.155], [3.605, 7.568, 10.98], [7.782, 9.502, 13.784], [5.512, 5.604, 9.603], [4.186, 8.838, 10.091], [4.072, 10.207, 10.827], [8.695, 0.95, 15.834], [0.028, 6.51, 5.531], [8.5, 9.335, 12.265], [10.154, 7.907, 7.685], [0.875, 6.411, 10.124], [5.563, 3.87, 5.258], [4.366, 4.037, 7.556], [10.094, 2.469, 11.48], [4.326, 9.26, 6.311], [7.028, 4.199, 5.96], [8.749, 5.494, 9.002], [7.386, 3.819, 14.504], [3.38, 8.829, 8.676], [7.637, 2.713, 6.168], [5.722, 8.302, 9.789], [4.229, 1.978, 12.506], [1.472, 2.885, 6.228], [3.395, 6.436, 13.422], [7.741, 6.814, 8.952], [6.533, 6.943, 10.008], [0.607, 7.782, 6.362], [1.807, 4.926, 15.966], [0.201, 0.11, 6.483], [8.621, 10.278, 10.915], [7.022, 6.72, 11.517], [0.572, 2.701, 12.801], [5.668, 2.206, 9.806], [2.561, 0.286, 14.539], [1.792, 2.91, 7.82], [9.182, 0.542, 6.171], [2.713, 7.253, 12.252], [6.454, 0.973, 9.174], [9.522, 5.233, 7.581], [7.142, 0.314, 10.547], [9.079, 9.255, 9.774], [10.381, 8.952, 8.917], [7.81, 1.194, 6.668], [5.103, 0.162, 6.704], [3.623, 8.076, 7.25], [1.641, 5.258, 9.28], [9.762, 0.888, 11.143], [5.194, 0.178, 8.312], [0.514, 9.245, 5.647], [6.644, 5.122, 7.255], [0.252, 3.848, 5.755], [9.777, 5.136, 5.994], [2.166, 9.234, 14.394], [8.718, 2.983, 12.242], [8.309, 4.967, 5.272], [9.99, 1.762, 18.973], [5.282, 8.314, 21.474], [5.283, 5.595, 21.289], [1.785, 6.85, 22.871], [1.784, 5.596, 21.289], [5.922, 6.356, 14.396], [7.03, 5.454, 13.061], [5.28, 1.594, 22.862], [1.74, 9.667, 17.417], [3.53, 0.301, 23.227], [3.554, 9.398, 19.655], [7.031, 9.432, 21.759], [0.032, 4.187, 21.777], [1.779, 3.07, 21.48], [4.15, 6.528, 15.303], [7.028, 2.742, 23.297], [8.779, 1.594, 22.865], [8.782, 3.073, 21.484], [9.63, 2.228, 15.518], [1.719, 5.208, 19.143], [8.034, 4.049, 17.23], [7.031, 7.996, 23.293], [1.775, 0.346, 21.276], [8.786, 5.601, 21.295], [8.778, 0.348, 21.276], [1.784, 8.316, 21.473], [3.454, 8.505, 15.093], [0.03, 2.741, 23.298], [5.28, 0.344, 21.275], [5.282, -0.047, 17.913], [3.532, 4.184, 21.769], [1.997, 0.044, 19.154], [-0.138, 4.481, 19.63], [5.201, 1.409, 19.218], [3.533, 7.998, 23.292], [5.331, 5.147, 18.856], [9.58, 3.61, 14.087], [6.274, 3.294, 16.267], [7.088, 4.367, 19.742], [3.547, 4.43, 19.669], [5.283, 6.848, 22.872], [4.178, 6.816, 18.677], [4.921, 2.231, 15.102], [3.214, 1.543, 19.074], [7.028, 0.3, 23.232], [3.535, 5.553, 23.244], [8.031, 4.225, 9.575], [7.211, 9.256, 19.594], [1.601, 4.27, 17.406], [3.533, 9.433, 21.755], [5.367, 3.062, 18.091], [8.139, 8.061, 14.403], [7.033, 5.553, 23.249], [5.481, 5.255, 16.717], [8.783, 8.319, 21.481], [-0.102, 9.469, 19.624], [8.676, 3.304, 18.945], [5.282, 3.069, 21.478], [0.04, 5.554, 23.252], [1.778, 1.594, 22.864], [6.813, 6.811, 18.621], [5.374, 8.404, 18.622], [8.793, 0.196, 19.04], [7.146, 1.422, 16.032], [0.034, 9.435, 21.757], [0.027, 0.3, 23.232], [8.785, 6.851, 22.878], [0.774, 8.014, 17.007], [7.032, 4.187, 21.774], [7.361, 1.671, 19.22], [3.53, 2.742, 23.293], [0.037, 7.997, 23.291], [3.925, 1.592, 10.634], [6.301, 2.03, 13.125], [2.002, 6.552, 16.191], [4.882, 10.346, 15.647], [6.29, 10.074, 13.806], [6.046, 4.081, 12.16], [10.066, 7.551, 13.162], [5.553, 8.139, 16.595], [0.926, 6.96, 18.746], [1.978, 8.617, 12.853], [9.352, 7.498, 17.171], [8.998, 7.115, 19.414], [6.354, 3.895, 10.3], [9.058, 5.595, 13.524], [2.785, 2.534, 13.924], [0.663, 4.557, 14.905], [9.039, -0.045, 17.053], [7.372, 6.704, 16.297], [0.721, 8.652, 14.962]]}, "notes_on_the_results": {"known_limit": "Where our DFT code holds a lanthanide's 4f shell in the core, it uses pslibrary's PAW files with an added f projector. That projector was set by agreement with VASP, so a repeat in VASP isn't wholly independent. "}, "run_times": ["melt and quench of 2 cells with the learned potential PET-MAD, 64 runs (163 atoms): 2,687 to 6,973 s each on 4 vCPUs (AMD EPYC, Intel Xeon).", "r²SCAN relaxation in our DFT code, 128 runs (163 atoms): 160 to 1,145 s each on 16 vCPUs (AMD EPYC, Intel Xeon).", "HSE06 single point in our DFT code, 4 runs (163 atoms): 549 to 961 s each on 16 vCPUs (AMD EPYC, Intel Xeon)."]}